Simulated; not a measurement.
{"formula": "K2MoAs2O9", "space_group": "P2_1/c", "property": "band gap under pressure", "method": {"name": "r²SCAN, from cells of slightly less and more volume with the shape and atoms relaxed, at 0 K", "program": "dft", "known_error": "In our tests of r²SCAN on nine mostly stiff crystals without moments, the gap's dE/d ln V was on average 1.0 eV from the measured one and its dE/dP 7 meV per GPa, though a soft crystal's error per GPa can be many times that."}, "notes": ["The remaining notes are on the crystal's structure and ground state.", "In a wide-gap oxide of Ti, V, Nb, Ta, Mo or W, the gap in r²SCAN is typically 0 to 15% below the measured edge of absorption, by our tests."], "caution": "Some of these results are doubtful; see the notes after them.", "values": {"gap_slope_with_pressure_meV_per_GPa": 27.7, "gap_slope_with_log_volume_eV": -0.92, "least_direct_gap_slope_with_log_volume_eV": -0.92, "hydrostatic_bulk_modulus_GPa": 33.1}, "structure": {"cell": {"a": 7.458, "b": 13.931, "c": 9.537, "beta": 115.95}, "sites": [["K", "4e", 0.0356, 0.0902, 0.355], ["K", "4e", 0.3367, 0.5468, 0.6262], ["Mo", "4e", 0.4287, 0.216, 0.1724], ["As", "4e", 0.1342, 0.1594, 0.8087], ["As", "4e", 0.2809, 0.6659, 0.9649], ["O", "4e", 0.0692, 0.0557, 0.8542], ["O", "4e", 0.0718, 0.727, 0.8228], ["O", "4e", 0.2075, 0.2378, 0.9627], ["O", "4e", 0.2131, 0.5635, 0.0096], ["O", "4e", 0.295, 0.1569, 0.7295], ["O", "4e", 0.3053, 0.1404, 0.2422], ["O", "4e", 0.3504, 0.7457, 0.1165], ["O", "4e", 0.4476, 0.636, 0.3908], ["O", "4e", 0.4424, 0.6614, 0.8863]], "relaxed_in": "r²SCAN", "starting_structure": "a measured one from the Crystallography Open Database"}, "ground_state": {"method": "r²SCAN", "program": "dft", "energy_above_hull_meV_per_atom": 0, "band_gap_eV": 3.1, "magnetic_order": "none"}, "notes_on_the_results": {"notes": ["With 2% less and more volume (steps of 0.02 in ln V), and the shape and atoms relaxed, the pressure changes by +0.69 and −0.63 GPa, which is a bulk modulus of 33.1 GPa. Each 1% of volume changes a by 0.42%, b by 0.51% and c by 0.17%, and the angles too.", "The r²SCAN gap changes by +17 meV when squeezed and by −20 meV when stretched, so dE/d ln V is −0.92 eV and dE/dP is 27.7 meV per GPa.", "The gap stays direct, so the least direct gap has nearly the same slope.", "A slope of under 1 eV in the volume is within the method's error, so even its sign is unsure."]}, "run_times": {"this_property": ["r²SCAN relaxation in a fixed cell, 7 runs (56 atoms, 48 k-points): from 62 s (4 steps) to 3.1 min (8 steps) on 16 vCPUs (Intel Xeon), summing to 14 min.", "r²SCAN single point with band energies, 3 runs (56 atoms, 12 k-points, bands at 22 k-points): 24 to 36 s each on 16 vCPUs (Intel Xeon), summing to 85 s.", "Together these used 4.0 vCPU-hours."]}}